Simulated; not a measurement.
{"formula": "FeNi2Zn", "space_group": "Pmmm", "property": "Bader charges", "method": {"name": "r²SCAN, with Bader's analysis of the density", "program": "our DFT code", "known_error": "In our tests on over 100 crystals, our DFT code's and VASP's mean charges of an element differed by 0.01 e in the median, and by about 0.3 e at most, in perchlorates, where our DFT code's match a calculation with all the electrons."}, "notes": ["A Bader charge is not an oxidation state: in a salt it's usually smaller, and in an alloy it also counts how the atoms share the space.", "Our own script averages the atoms' charges, and gives any maximum of the density on a bond between two like atoms of a non-metal or metalloid to those atoms.", "Electrons between the atoms, as in an electride, count as an atom's unless the density has a maximum there.", "The remaining notes are on the crystal's structure and ground state.", "r²SCAN puts the magnetic metals Cr, Fe and Co too low in energy beside many of their compounds, so one that has been made can seem unstable, most of all where that element is among its competing phases.", "r²SCAN can give a metal moments that are too large, or that the real one lacks, and can choose the wrong order."], "caution": "The crystal's structure or ground state is in some doubt; see the notes after the results.", "values": {"mean_charges_e": {"Fe": 0.4, "Ni": -0.29, "Zn": 0.19}, "mean_basin_volumes_Å3": {"Fe": 10.7, "Ni": 12.0, "Zn": 11.2}}, "structure": {"cell": {"a": 2.594, "b": 3.338, "c": 5.298}, "sites": [["Fe", "1a", 0, 0, 0], ["Ni", "2t", 0.5, 0.5, 0.2444], ["Zn", "1c", 0, 0, 0.5]], "relaxed_in": "r²SCAN", "starting_structure": "a calculated one from the Alexandria database"}, "ground_state": {"method": "r²SCAN", "program": "our DFT code", "energy_above_hull_meV_per_atom": 34, "magnetic_order": "ferromagnetic", "kind_of_order_is_decided_in_this_method": false}, "notes_on_the_results": {"notes": ["The remaining notes are on the crystal's structure and ground state.", "Another structure of this formula, one from Alexandria in space group P4/mmm, lies 7 meV per atom below the crystal.", "The magnetic order is undecided, since the lowest states are too close to rank with confidence."]}, "run_times": {"this_property": ["Our DFT code, r²SCAN single point with Bader charges (4 atoms, 4,560 k-points, spin-polarised): 86 s on 16 vCPUs (Intel Xeon)."]}}